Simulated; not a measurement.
{"formula": "NaHSeO4", "space_group": "P2_1/c", "property": "Raman spectrum", "method": {"name": "harmonic modes at Γ, from force constants, Born charges and Raman tensors by perturbation theory in r²SCAN, with Placzek's formula for a powder's areas at 532 nm and 300 K, off resonance", "program": "The DFT code, with our own scripts for the modes, their symmetries and their areas", "known_error": "In our tests on 40 insulators, half of 110 measured Raman lines were met within 1.4%, and nine in ten within 7%; the line of largest area was the one that is measured strongest in 8 of 10 crystals (whose spectra we took from memory), and no efficiency was set against a measured one."}, "notes": ["Strongest means of largest area. Widths aren't calculated, and a narrow line may stand taller.", "Only a few kinds of bond are examined in naming a mode's motion, so it may also stretch others.", "The remaining notes are on the crystal's structure and ground state.", "The gap in r²SCAN is typically 20 to 30% too narrow, by our tests."], "structure": {"cell": {"a": 5.283, "b": 7.899, "c": 9.34, "beta": 111.83}, "sites": [["Na", "4e", -0.0028, 0.0019, 0.2954], ["H", "4e", 0.3731, 0.0366, 0.1317], ["Se", "4e", 0.4151, 0.7252, 0.5619], ["O", "4e", 0.2294, 0.6086, 0.0484], ["O", "4e", 0.2683, 0.2456, 0.8232], ["O", "4e", 0.2714, 0.5677, 0.6393], ["O", "4e", 0.3808, 0.6552, 0.3907]], "relaxed_in": "r²SCAN", "starting_structure": "a measured one from the Crystallography Open Database"}, "values": {"lines_allowed_by_symmetry": 42, "strongest_line_cm-1": 854, "strongest_line_percent_of_area": 25, "strongest_line_efficiency_1e-9_per_cm_per_sr": 110, "total_efficiency_1e-9_per_cm_per_sr": 430, "lines": [{"frequency_cm-1": 62, "symmetry": "Bg", "area_percent_of_strongest": 2, "kinetic_energy_and_motion": "O 48%, Se 44%; shifts HSeO₄ groups"}, {"frequency_cm-1": 66, "symmetry": "Ag", "area_percent_of_strongest": 5, "kinetic_energy_and_motion": "Se 50%, O 47%; shifts HSeO₄ groups"}, {"frequency_cm-1": 88, "symmetry": "Bg", "area_percent_of_strongest": 3, "kinetic_energy_and_motion": "Se 51%, O 35%; shifts HSeO₄ groups"}, {"frequency_cm-1": 92, "symmetry": "Ag", "area_percent_of_strongest": 5, "kinetic_energy_and_motion": "Se 54%, O 45%; shifts HSeO₄ groups"}, {"frequency_cm-1": 102, "symmetry": "Ag", "area_percent_of_strongest": "<1", "kinetic_energy_and_motion": "O 63%, Na 31%; turns HSeO₄ groups"}, {"frequency_cm-1": 109, "symmetry": "Bg", "area_percent_of_strongest": 2, "kinetic_energy_and_motion": "O 80%, Se 15%; turns HSeO₄ groups"}, {"frequency_cm-1": 110, "symmetry": "Ag", "area_percent_of_strongest": 3, "kinetic_energy_and_motion": "O 44%, Se 30%, Na 26%"}, {"frequency_cm-1": 130, "symmetry": "Ag", "area_percent_of_strongest": 2, "kinetic_energy_and_motion": "O 65%, Na 30%; turns HSeO₄ groups"}, {"frequency_cm-1": 143, "symmetry": "Bg", "area_percent_of_strongest": 1, "kinetic_energy_and_motion": "Se 44%, O 41%; shifts HSeO₄ groups"}, {"frequency_cm-1": 158, "symmetry": "Bg", "area_percent_of_strongest": 4, "kinetic_energy_and_motion": "O 55%, Na 39%"}, {"frequency_cm-1": 163, "symmetry": "Bg", "area_percent_of_strongest": "<1", "kinetic_energy_and_motion": "O 57%, Na 38%"}, {"frequency_cm-1": 165, "symmetry": "Ag", "area_percent_of_strongest": "<1", "kinetic_energy_and_motion": "Na 58%, O 28%"}, {"frequency_cm-1": 179, "symmetry": "Ag", "area_percent_of_strongest": 1, "kinetic_energy_and_motion": "O 61%, Na 27%"}, {"frequency_cm-1": 193, "symmetry": "Ag", "area_percent_of_strongest": "<1", "kinetic_energy_and_motion": "Na 55%, O 38%"}, {"frequency_cm-1": 200, "symmetry": "Bg", "area_percent_of_strongest": "<1", "kinetic_energy_and_motion": "Na 50%, O 47%"}, {"frequency_cm-1": 203, "symmetry": "Ag", "area_percent_of_strongest": "<1", "kinetic_energy_and_motion": "Na 63%, O 32%"}, {"frequency_cm-1": 205, "symmetry": "Bg", "area_percent_of_strongest": "<1", "kinetic_energy_and_motion": "O 48%, Na 43%"}, {"frequency_cm-1": 215, "symmetry": "Bg", "area_percent_of_strongest": "<1", "kinetic_energy_and_motion": "Na 86%"}, {"frequency_cm-1": 316, "symmetry": "Bg", "area_percent_of_strongest": 10, "kinetic_energy_and_motion": "O 92%; bends HSeO₄ groups"}, {"frequency_cm-1": 318, "symmetry": "Ag", "area_percent_of_strongest": 16, "kinetic_energy_and_motion": "O 94%; bends HSeO₄ groups"}, {"frequency_cm-1": 323, "symmetry": "Bg", "area_percent_of_strongest": 2, "kinetic_energy_and_motion": "O 91%; bends HSeO₄ groups"}, {"frequency_cm-1": 332, "symmetry": "Ag", "area_percent_of_strongest": 13, "kinetic_energy_and_motion": "O 90%; bends HSeO₄ groups"}, {"frequency_cm-1": 364, "symmetry": "Ag", "area_percent_of_strongest": 8, "kinetic_energy_and_motion": "O 76%, Se 21%; bends HSeO₄ groups"}, {"frequency_cm-1": 375, "symmetry": "Bg", "area_percent_of_strongest": 4, "kinetic_energy_and_motion": "O 78%, Se 20%; bends HSeO₄ groups"}, {"frequency_cm-1": 394, "symmetry": "Ag", "area_percent_of_strongest": 14, "kinetic_energy_and_motion": "O 79%, Se 19%; bends HSeO₄ groups"}, {"frequency_cm-1": 408, "symmetry": "Bg", "area_percent_of_strongest": 3, "kinetic_energy_and_motion": "O 82%, Se 16%; bends HSeO₄ groups"}, {"frequency_cm-1": 433, "symmetry": "Ag", "area_percent_of_strongest": 7, "kinetic_energy_and_motion": "O 83%; bends HSeO₄ groups"}, {"frequency_cm-1": 439, "symmetry": "Bg", "area_percent_of_strongest": 19, "kinetic_energy_and_motion": "O 86%; bends HSeO₄ groups"}, {"frequency_cm-1": 668, "symmetry": "Ag", "area_percent_of_strongest": 31, "kinetic_energy_and_motion": "O 79%, Se 17%; stretches Se–O"}, {"frequency_cm-1": 683, "symmetry": "Bg", "area_percent_of_strongest": 10, "kinetic_energy_and_motion": "O 78%, Se 19%; stretches Se–O"}, {"frequency_cm-1": 783, "symmetry": "Ag", "area_percent_of_strongest": 8, "kinetic_energy_and_motion": "H 91%; bends HSeO₄ groups"}, {"frequency_cm-1": 784, "symmetry": "Bg", "area_percent_of_strongest": "<1", "kinetic_energy_and_motion": "H 89%; bends HSeO₄ groups"}, {"frequency_cm-1": 854, "symmetry": "Ag", "area_percent_of_strongest": 100, "kinetic_energy_and_motion": "O 91%; stretches Se–O"}, {"frequency_cm-1": 864, "symmetry": "Bg", "area_percent_of_strongest": 6, "kinetic_energy_and_motion": "O 89%; stretches Se–O"}, {"frequency_cm-1": 904, "symmetry": "Ag", "area_percent_of_strongest": 35, "kinetic_energy_and_motion": "O 82%, Se 18%; stretches Se–O antisymmetrically"}, {"frequency_cm-1": 922, "symmetry": "Bg", "area_percent_of_strongest": "<1", "kinetic_energy_and_motion": "O 79%, Se 21%; stretches Se–O antisymmetrically"}, {"frequency_cm-1": 950, "symmetry": "Ag", "area_percent_of_strongest": 20, "kinetic_energy_and_motion": "O 79%, Se 20%; stretches Se–O antisymmetrically"}, {"frequency_cm-1": 961, "symmetry": "Bg", "area_percent_of_strongest": 11, "kinetic_energy_and_motion": "O 79%, Se 20%; stretches Se–O antisymmetrically"}, {"frequency_cm-1": 1287, "symmetry": "Ag", "area_percent_of_strongest": 2, "kinetic_energy_and_motion": "H 90%; bends HSeO₄ groups"}, {"frequency_cm-1": 1295, "symmetry": "Bg", "area_percent_of_strongest": 3, "kinetic_energy_and_motion": "H 90%; bends HSeO₄ groups"}, {"frequency_cm-1": 3081, "symmetry": "Ag", "area_percent_of_strongest": 40, "kinetic_energy_and_motion": "H 94%; stretches O–H"}, {"frequency_cm-1": 3086, "symmetry": "Bg", "area_percent_of_strongest": 11, "kinetic_energy_and_motion": "H 94%; stretches O–H"}], "optical_modes_by_where_symmetry_allows_them": {"Raman": "21Ag + 21Bg", "infrared": "20Au + 19Bu"}, "mean_electronic_permittivity": 2.39}, "ground_state": {"method": "r²SCAN", "program": "dft", "energy_above_hull_meV_per_atom": 0, "magnetic_order": "none"}, "notes_on_the_results": {"notes": ["In the vibration at 854 cm⁻¹, with the largest move of an atom taken as 0.1 Å, the first-order changes of length include 0.00 to +0.11 Å for Se–O (1.62 to 1.75 Å long, and changing most at 1.64) and −0.06 to −0.01 Å for Na–O (2.36 to 2.47 Å long, and changing most at 2.43).", "For the three strongest lines, the sites with at least 15% of the kinetic energy are: O4 (78%) in the Ag line at 854 cm⁻¹; H (94%) in the Ag line at 3081 cm⁻¹; O2 (70%) and Se (18%) in the Ag line at 904 cm⁻¹. An element's sites are numbered in the structure's order.", "A separate calculation of its harmonic spectrum, by frozen waves, found no imaginary mode at its own wavevectors."]}, "run_times": {"this_property": ["r²SCAN DFPT Γ-point phonons, permittivity and Born charges with their ground state (28 atoms, 24 k-points, further k-points of its own for the field's response): 81 s on 16 vCPUs (Intel Xeon).", "r²SCAN DFPT Raman tensors and χ⁽²⁾ with their ground state (28 atoms, 12 k-points, 36-point k-mesh for the density and further k-points of its own for the field's response): 2.4 min on 16 vCPUs (Intel Xeon).", "Together these used 59 vCPU-minutes."]}}